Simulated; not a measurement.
{"formula": "WTeSe", "space_group": "C2/m", "property": "optical response and colour of a metal", "method": {"name": "r²SCAN+rVV10", "program": "dft", "known_error": "In our tests on 21 metals, its reflectance near 633 nm missed the measured one by 4 percentage points in the median, but by 19 to 28 in copper, TiN and AuAl₂, and in an earlier test by 38 in VN."}, "notes": ["The spectrum is that of independent particles, without local fields or spin–orbit coupling. The free electrons' damping isn't calculated, but taken as 0.1 eV. The transitions between bands are smeared by 0.1 eV, and their lifetimes, which would smooth peaks and dips, are left out.", "A reflectance is a flat surface's at normal incidence, and the colour is that of its mirror reflection in daylight. They and ε are means over polarisations. The film is free-standing and has that mean ε, and the sunlight is AM1.5G. The sphere is far smaller than the wavelength, and a value for a range is a mean over photon energy.", "Local fields would change ε most for light polarised perpendicular to its layers.", "The lowest plasmon is taken as the first energy at which ε₁ rises through zero with an ε₂ under 2, or under 5 if that zero is sharp. The strongest peak of energy loss can lie far higher. Over 8 eV ε₁ often grazes zero, so the plasmon can be many eV wide, and another zero could have counted. Its energy hasn't been tested against measurement."], "caution": "The crystal's structure or ground state is in some doubt; see the notes after the results.", "structure": {"cell": {"a": 15.1, "b": 3.351, "c": 6.243, "beta": 114.61}, "sites": [["W", "4i", 0.2428, 0, 0.316], ["Te", "4i", 0.1385, 0, 0.8187], ["Se", "4i", 0.386, 0, 0.7168]], "relaxed_in": "r²SCAN+rVV10", "starting_structure": "a calculated one from the Alexandria database"}, "values": {"unscreened_plasma_energy_of_free_electrons_eV": 1.87, "least_unscreened_plasma_energy_over_polarisations_eV": 1.03, "polarisation_of_plasmon_and_onset": "in the direction in which the crystal conducts best", "lowest_plasmon_eV": 20.54, "interband_onset_eV": null, "reflectance_percent": {"450 nm": 37, "550 nm": 34, "633 nm": 34, "650 nm": 34}, "permittivity_at_633_nm": {"ε1": 11, "ε2": 7.0}, "interband_ε2": {"0.5 eV": 8.4, "0.75 eV": 16, "1 eV": 10, "1.25 eV": 7.8, "1.5 eV": 6.0, "2 eV": 7.1, "3 eV": 11, "5 eV": 12}, "colour_CIELAB": {"L*": 65, "a*": 1, "b*": -4, "C*": 4}, "sunlight_absorbed_by_an_opaque_piece_percent": 64, "daylight_through_a_10_nm_film_percent": 45, "width_of_hyperbolic_range_eV": 0.0, "absorption_of_a_small_sphere_in_water_um2_per_um3": {"400 to 700 nm": 6.2, "700 to 1350 nm": 4.2}, "mean_interband_ε2_from_800_to_2500_nm": 10}, "ground_state": {"method": "r²SCAN+rVV10", "program": "dft", "energy_above_hull_meV_per_atom": 16, "magnetic_order": "none"}, "notes_on_the_results": {"notes": ["The free electrons' plasma energy is 1.87 eV (2.4 along b, 1.9 at 9° from c and 1.0 nearly perpendicular to the bc plane). The plasmon is given for light polarised in the direction in which the crystal conducts best. That polarisation's ε₁ first rises through zero at 0.39 eV, but with an ε₂ of 25 that is too damped to count as a plasmon. The lowest zero that is sharp, or has little loss, is the plasmon at 20.54 eV.", "Up to 8 eV, the mean ε₂ of the transitions between bands has local peaks of 17 at 0.8 eV and 15 at 4.2 eV. For light polarised in the direction in which the crystal conducts best, the ε₂ of the transitions between bands is already over 1 at 0.3 eV, the lowest energy that is looked at, so no onset is given. A clear window, in which it stays under 1 just above the plasmon, is looked for only where the plasmon lies under 5 eV.", "At 633 nm, by axis, ε is 10 + 2.6i perpendicular to the bc plane, 11 + 12i along b and 13 + 6.8i along c. Depending on the polarisation, the reflectance runs from 28 to 40%, a contrast of 12 points.", "Between 0.5 and 5 eV, a small sphere of it in water absorbs with its most prominent peak at 1.44 eV, where its cross-section for each volume is 5.5 μm² per μm³ and ε is 5.0 + 9.4i for the polarisation that absorbs most. By 5 eV that cross-section has risen further, to 34. The sphere's plasmon needs ε₁ near −3.5 and a small ε₂.", "From 4.76 eV to 6.37 eV, ε₁ is negative for one polarisation and positive for another, and that is the widest of several such stretches. But to count as hyperbolic it has to be larger in size than ε₂ in both, and no such range is 0.05 eV wide. Within that stretch it comes nearest at 5.99 eV, where ε is −3.8 + 8.8i at 4° from c and 6.5 + 15i nearly perpendicular to the bc plane.", "The remaining notes are on the crystal's structure and ground state.", "Learned potentials relaxed some other structures of this formula and put them higher, and DFT didn't calculate them, so one may still be lower."]}, "run_times": {"this_property": ["r²SCAN+rVV10 single point with independent-particle optics (6 atoms, 450 k-points, 51 empty bands): 59 min on 4 vCPUs (AMD EPYC)."]}}